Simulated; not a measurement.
{"material": "amorphous SiO₂/largely crystalline HfO₂ with an oxide layer of Th", "family": "dipole layers between amorphous silica and largely crystalline hafnia", "design": {"dopant": "Th", "codopant": null, "share": 50}, "added_cations_1e14_per_cm2": {"Th": 7.26}, "method": "Learned potentials made this structure. NEP89 quenched the two films, and PET-MAD relaxed them, and then, with every mass set to 25 u, melted the middle of the stack at 5000 K, held it at 3200 K for 4.5 ps, cooled it to 1400 K in 9 ps and then to 100 K, and relaxed it. r²SCAN at 500 eV (PAW, Γ point, dipole correction) then relaxed it for up to 12 steps, towards 0.12 eV/Å. Atoms tagged 0 stayed where the potentials put them, and those tagged 2 moved as one body. The undoped stacks' and crystalline oxides' values were calculated beforehand in the DFT code, with the same PAW files. A threshold shift is the vacuum step of a blank, which is the same stack with a layer of HfO₂, less this stack's.", "check_against_measurements": "This method missed its check: for six elements, differences between mean shifts were 0.32 V off, where 0.25 was allowed and predicting no change gives 0.44. That supports a large change's direction, and not its size. The other quantities are unchecked. No measured shift was compared for Th.", "limits": "There is no silicon channel, gate metal or fixed charge, and the layer was put at the interface by hand. The potentials have no explicit long-range electrostatics. PET-MAD's energies favour large dipoles more than r²SCAN's do, so it probably exaggerates differences between layers. The slab's free faces can set its gap. The melt's height is fixed by an assumed volume for each oxide, which the added thickness mostly repeats.", "note": "This is one small glass. Its step scatters from glass to glass by 0.6 to 1.2 V, depending on the layer, so only the mean of many is a prediction. A state's shares are as the DFT code divides it among the atoms, and another division would give other shares.", "zero_of_the_shifts": "The blank only adds HfO₂ to HfO₂, which should shift nothing, yet its vacuum step lies 0.26 ± 0.05 V from that of the stack with no layer, for an unknown cause. So the zero of these shifts is unsure by about that much, and those from the blank were mostly more negative than the measured ones.", "threshold_shift_of_all_cells_V": {"mean": -0.469, "standard_error": 0.066, "cells": 127, "mean_from_the_stack_with_no_layer": -0.197}, "r2SCAN": {"vacuum_step_hafnia_less_silica_eV": -1.284, "slab_gap_eV": 4.377, "highest_filled_state_shares": {"O": 0.92, "Si": 0.01, "Hf": 0.03, "Th": 0.04}, "lowest_empty_state_shares": {"O": 0.39, "Si": 0.0, "Hf": 0.61, "Th": 0.0}, "threshold_shift_V": 0.182, "largest_force_left_eV_per_angstrom": 0.103, "dopants": {"Th": {"effective_coordination_number": 5.9, "oxygen_bond_angstrom": 2.353, "share_of_its_oxygens_on_Si": 0.39, "share_of_its_oxygens_on_Hf": 0.63}}, "Si_O_Si_bridges": 41, "oxygens_on_one_Si": 14, "O_O_bonds": 0}, "structure_from_the_learned_potentials": {"cell_angstrom": [10.5, 10.5, 30.0], "elements": "O Si O Si O O Si Si O Si O Si O O O O Si O O O O Si Si O O O Si O O O O O Si O O O O Si O O O O Si O O Si Si Si O O O Si O O Si O O O O O O Si Si O O O O O Si Si Si Si O O O O O Hf O Hf O Hf O O O O Hf O O O Hf O O O Hf Hf O O O O O Hf O O O Hf O O O O O Hf Hf Hf Hf Hf Hf O O Hf O O O O Hf Hf O Hf O O Hf O Hf O O O O Hf Hf Hf O O O O Th O O O O O Th O O Th O O Th O Th O Th O Th O O O Th O", "tags": "110001111000001110101000011001101010100010010100000011001001111111111100121211121111221212211211111221221222122112122122212212122222111122121211111111111111111111111111", "positions_angstrom": [[2.743, 9.63, 13.428], [6.435, 1.943, 12.785], [5.775, 4.204, 5.686], [0.482, 7.724, 6.329], [7.397, 4.171, 7.696], [2.831, 3.676, 10.091], [5.548, 10.43, 11.064], [2.728, 8.108, 12.836], [5.559, 1.886, 14.15], [7.151, 4.893, 6.249], [1.87, 5.605, 8.565], [2.647, 4.184, 8.575], [4.549, 8.046, 6.587], [10.038, 4.964, 7.561], [7.098, 2.646, 9.785], [7.132, 5.169, 10.313], [6.351, 6.514, 9.98], [0.224, 9.252, 5.785], [7.52, 7.696, 9.939], [6.677, 8.81, 7.7], [5.499, 1.48, 11.515], [1.114, 0.074, 6.238], [10.056, 5.0, 5.93], [2.691, 8.866, 8.49], [0.391, 0.531, 7.606], [1.093, 4.645, 11.823], [2.192, 3.472, 11.581], [0.072, 7.45, 7.905], [1.223, 1.496, 5.456], [10.206, 6.02, 10.08], [7.017, 3.437, 12.33], [8.544, 4.627, 5.425], [2.81, 9.309, 10.043], [0.797, 4.043, 5.449], [6.973, 7.366, 13.157], [3.434, 2.932, 5.741], [6.907, 10.142, 10.127], [5.918, 7.465, 7.218], [4.088, 4.281, 7.84], [10.306, 6.548, 5.447], [7.327, 9.652, 14.877], [8.363, 1.619, 7.791], [0.286, 5.98, 8.585], [1.38, 2.056, 11.589], [2.669, 10.062, 6.291], [5.495, 6.729, 12.845], [9.507, 0.617, 8.413], [7.537, 9.067, 9.046], [5.611, 6.534, 8.51], [2.092, 7.518, 6.277], [8.942, 9.605, 8.518], [4.738, 3.371, 6.643], [5.142, 3.914, 16.377], [9.895, 1.164, 9.889], [7.131, 2.637, 8.18], [1.788, 3.089, 7.703], [9.235, 3.777, 10.971], [5.706, 2.26, 7.414], [6.842, 6.506, 6.281], [5.781, 9.634, 12.447], [4.271, 9.999, 10.2], [7.628, 3.74, 10.838], [7.692, 8.528, 16.059], [5.312, 6.716, 11.2], [4.19, 7.566, 13.38], [2.658, 8.156, 11.195], [10.319, 5.398, 15.343], [1.634, 10.371, 10.243], [0.552, 0.816, 10.97], [10.104, 5.095, 11.425], [1.808, 2.898, 6.065], [3.081, 8.616, 6.925], [7.684, 0.601, 18.688], [2.005, 9.094, 24.571], [5.834, 0.464, 16.712], [5.505, 9.092, 24.567], [6.946, 3.22, 19.381], [0.226, 6.783, 20.334], [4.224, 8.281, 19.277], [3.756, 2.695, 24.133], [1.661, 2.583, 19.93], [0.221, 7.419, 15.009], [3.725, 0.303, 18.739], [5.506, 5.91, 20.734], [3.758, 4.164, 22.742], [7.258, 4.163, 22.751], [7.368, 6.894, 20.431], [2.014, 6.651, 24.515], [2.021, 0.268, 20.949], [0.255, 4.167, 22.754], [7.255, 2.69, 24.137], [9.084, 7.994, 20.693], [10.475, 7.946, 18.636], [9.005, 6.65, 24.522], [3.577, 6.821, 20.439], [0.262, 1.289, 20.456], [1.827, 3.745, 16.982], [1.888, 7.958, 20.341], [2.018, 5.432, 20.878], [2.009, 3.843, 24.563], [7.259, 1.438, 22.551], [3.626, 1.458, 20.305], [3.764, 6.693, 22.557], [0.248, 1.441, 22.556], [9.219, 2.671, 20.48], [5.508, 5.282, 23.039], [0.253, 9.413, 22.757], [7.258, 6.691, 22.56], [8.621, 9.424, 17.045], [3.754, 9.412, 22.75], [9.003, 3.842, 24.571], [8.875, 4.199, 19.212], [2.076, 4.246, 18.913], [3.757, 7.944, 24.144], [8.991, 9.352, 19.114], [0.255, 7.946, 24.15], [9.005, 5.283, 23.047], [8.955, 0.151, 20.898], [5.507, 1.399, 24.503], [7.256, 7.943, 24.147], [3.754, 1.438, 22.551], [1.229, 2.723, 14.497], [7.258, 9.41, 22.753], [5.507, 6.648, 24.516], [0.038, 3.487, 15.918], [0.254, 2.695, 24.141], [4.01, 3.247, 19.392], [5.506, 0.026, 23.034], [0.258, 6.693, 22.565], [9.003, 9.094, 24.575], [2.004, 0.03, 23.04], [5.503, 3.841, 24.564], [5.405, 9.476, 18.139], [5.523, 0.711, 20.797], [9.3, 3.121, 17.592], [8.95, 5.483, 20.923], [2.004, 1.403, 24.508], [9.004, 0.03, 23.041], [7.376, 1.539, 20.408], [2.009, 5.283, 23.041], [5.612, 5.359, 13.697], [9.002, 1.4, 24.514], [0.176, 0.099, 18.847], [0.22, 5.158, 18.999], [3.598, 3.191, 14.906], [7.753, 1.018, 12.94], [3.149, 1.025, 15.232], [10.372, 0.09, 12.235], [3.3, 3.498, 12.726], [3.436, 5.762, 18.676], [4.751, 9.974, 14.881], [10.058, 1.227, 15.845], [8.45, 3.35, 15.138], [8.189, 9.383, 12.725], [8.508, 7.228, 15.522], [1.554, 7.255, 13.524], [0.988, 0.396, 14.369], [7.55, 5.746, 18.746], [7.868, 5.28, 14.307], [9.295, 5.796, 12.63], [2.017, 9.169, 18.284], [1.18, 8.72, 16.121], [7.937, 1.302, 16.449], [3.874, 9.117, 16.755], [6.977, 8.57, 19.358], [9.887, 8.992, 14.107], [5.47, 4.673, 18.36], [6.263, 8.165, 16.713]]}, "structure_after_r2SCAN": {"cell_angstrom": [10.5, 10.5, 30.0], "elements": "O Si O Si O O Si Si O Si O Si O O O O Si O O O O Si Si O O O Si O O O O O Si O O O O Si O O O O Si O O Si Si Si O O O Si O O Si O O O O O O Si Si O O O O O Si Si Si Si O O O O O Hf O Hf O Hf O O O O Hf O O O Hf O O O Hf Hf O O O O O Hf O O O Hf O O O O O Hf Hf Hf Hf Hf Hf O O Hf O O O O Hf Hf O Hf O O Hf O Hf O O O O Hf Hf Hf O O O O Th O O O O O Th O O Th O O Th O Th O Th O Th O O O Th O", "tags": "110001111000001110101000011001101010100010010100000011001001111111111100121211121111221212211211111221221222122112122122212212122222111122121211111111111111111111111111", "positions_angstrom": [[2.712, 9.605, 13.317], [6.427, 1.955, 12.713], [5.775, 4.204, 5.686], [0.482, 7.724, 6.329], [7.397, 4.171, 7.696], [2.836, 3.67, 10.078], [5.514, 10.449, 11.015], [2.688, 8.074, 12.77], [5.593, 1.892, 14.097], [7.151, 4.893, 6.249], [1.87, 5.605, 8.565], [2.647, 4.184, 8.575], [4.549, 8.046, 6.587], [10.038, 4.964, 7.561], [7.112, 2.66, 9.781], [7.171, 5.198, 10.301], [6.344, 6.514, 9.973], [0.224, 9.252, 5.785], [7.503, 7.716, 9.96], [6.677, 8.81, 7.7], [5.459, 1.499, 11.463], [1.114, 0.074, 6.238], [10.056, 5.0, 5.93], [2.691, 8.866, 8.49], [0.391, 0.531, 7.606], [1.098, 4.653, 11.804], [2.193, 3.479, 11.562], [0.072, 7.45, 7.905], [1.223, 1.496, 5.456], [10.195, 6.035, 10.069], [6.984, 3.463, 12.29], [8.544, 4.627, 5.425], [2.783, 9.302, 10.033], [0.797, 4.043, 5.449], [6.924, 7.358, 13.085], [3.434, 2.932, 5.741], [6.874, 10.17, 10.071], [5.918, 7.465, 7.218], [4.088, 4.281, 7.84], [10.306, 6.548, 5.447], [7.299, 9.659, 14.716], [8.363, 1.619, 7.791], [0.286, 5.98, 8.585], [1.392, 2.059, 11.549], [2.669, 10.062, 6.291], [5.45, 6.713, 12.792], [9.507, 0.617, 8.413], [7.537, 9.067, 9.046], [5.611, 6.534, 8.51], [2.092, 7.518, 6.277], [8.942, 9.605, 8.518], [4.738, 3.371, 6.643], [5.236, 3.942, 16.247], [9.891, 1.202, 9.868], [7.131, 2.637, 8.18], [1.788, 3.089, 7.703], [9.243, 3.792, 10.997], [5.706, 2.26, 7.414], [6.842, 6.506, 6.281], [5.752, 9.629, 12.375], [4.228, 10.019, 10.174], [7.643, 3.76, 10.822], [7.641, 8.559, 15.918], [5.265, 6.691, 11.155], [4.157, 7.556, 13.337], [2.63, 8.103, 11.133], [10.29, 5.399, 15.248], [1.588, 10.341, 10.229], [0.544, 0.831, 10.945], [10.112, 5.122, 11.421], [1.808, 2.898, 6.065], [3.081, 8.616, 6.925], [7.605, 0.674, 18.486], [1.948, 9.214, 24.353], [5.768, 0.492, 16.541], [5.448, 9.212, 24.349], [6.902, 3.305, 19.161], [0.172, 6.876, 20.117], [4.219, 8.424, 19.208], [3.699, 2.815, 23.916], [1.611, 2.678, 19.732], [0.164, 7.422, 14.932], [3.681, 0.428, 18.536], [5.46, 5.985, 20.528], [3.701, 4.284, 22.525], [7.2, 4.283, 22.534], [7.33, 6.985, 20.224], [1.957, 6.772, 24.298], [1.965, 0.363, 20.731], [0.198, 4.287, 22.537], [7.197, 2.81, 23.92], [9.038, 8.087, 20.49], [10.432, 8.028, 18.427], [8.947, 6.77, 24.305], [3.525, 6.92, 20.24], [0.208, 1.39, 20.24], [1.816, 3.781, 16.823], [1.835, 8.04, 20.13], [1.957, 5.524, 20.677], [1.952, 3.963, 24.345], [7.202, 1.558, 22.334], [3.563, 1.565, 20.102], [3.706, 6.813, 22.339], [0.19, 1.561, 22.339], [9.166, 2.766, 20.271], [5.451, 5.402, 22.822], [0.196, 9.533, 22.54], [7.201, 6.811, 22.343], [8.556, 9.475, 16.881], [3.697, 9.533, 22.533], [8.946, 3.962, 24.353], [8.838, 4.284, 19.003], [2.026, 4.348, 18.732], [3.699, 8.064, 23.926], [8.956, 9.443, 18.914], [0.198, 8.066, 23.933], [8.948, 5.403, 22.829], [8.905, 0.252, 20.688], [5.449, 1.519, 24.285], [7.198, 8.063, 23.93], [3.697, 1.558, 22.334], [1.252, 2.707, 14.386], [7.2, 9.53, 22.535], [5.45, 6.769, 24.299], [0.015, 3.48, 15.754], [0.196, 2.815, 23.923], [3.948, 3.36, 19.211], [5.449, 0.146, 22.816], [0.2, 6.814, 22.348], [8.946, 9.214, 24.357], [1.946, 0.15, 22.822], [5.446, 3.961, 24.346], [5.378, 9.582, 18.026], [5.467, 0.797, 20.585], [9.265, 3.177, 17.42], [8.9, 5.579, 20.714], [1.946, 1.523, 24.29], [8.946, 0.15, 22.823], [7.326, 1.633, 20.187], [1.951, 5.403, 22.823], [5.556, 5.347, 13.637], [8.944, 1.52, 24.296], [0.129, 0.195, 18.64], [0.171, 5.246, 18.789], [3.6, 3.171, 14.838], [7.738, 1.024, 12.811], [3.129, 0.994, 15.106], [10.341, 0.114, 12.195], [3.33, 3.512, 12.674], [3.381, 5.881, 18.465], [4.724, 9.92, 14.779], [9.987, 1.262, 15.688], [8.446, 3.35, 14.957], [8.165, 9.359, 12.597], [8.455, 7.231, 15.453], [1.538, 7.213, 13.482], [0.973, 0.371, 14.304], [7.5, 5.833, 18.541], [7.821, 5.292, 14.206], [9.314, 5.876, 12.596], [1.989, 9.273, 18.105], [1.139, 8.808, 15.955], [7.844, 1.392, 16.226], [3.824, 9.116, 16.674], [6.945, 8.656, 19.166], [9.846, 8.93, 13.963], [5.426, 4.76, 18.215], [6.186, 8.244, 16.541]]}, "run_times": ["melt and quench of 2 cells with the learned potential PET-MAD, 64 runs (168 atoms): 2,776 to 5,001 s each on 4 vCPUs (AMD EPYC, Intel Xeon).", "r²SCAN relaxation, 127 runs (168 atoms): 162 to 802 s each on 16 vCPUs (AMD EPYC, Intel Xeon).", "HSE06 single point, 4 runs (168 atoms): 509 to 933 s each on 16 vCPUs (AMD EPYC, Intel Xeon)."]}